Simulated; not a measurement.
{"material": "amorphous Si₆₉La₂₅Zr₆ oxide", "nominal_atomic_percent": {"La": 8.7, "O": 65.22, "Si": 24.0, "Zr": 2.09}, "how_its_cells_were_made": "The learned potential PET-MAD-S 1.6 cooled 6 melts of about 100 atoms (starting temperature 4100 to 4500 K) at 89 to 99 K/ps, with its pressure corrected to DFT's, to 45% of their starting temperature, and then to 300 K in a few ps. VASP, in r²SCAN+rVV10 without spin, then relaxed each glass's atoms and volume at 0 K. Springs kept the hot anions from pairing. So fast a quench leaves more disorder than a real glass has, and the composition may really crystallise or unmix.", "cell": "Number 2 of 6. One cell's values scatter about the glass's.", "atoms_in_the_cell": {"La": 10, "O": 67, "Si": 24, "Zr": 2}, "structure": {"method": "A learned potential's quench, last relaxed in r²SCAN+rVV10 by our DFT code.", "cubic_cell_side_angstrom": 11.284, "positions_angstrom": {"La": [[2.31, 1.96, 10.29], [9.39, 8.79, 6.7], [10.85, 1.51, 1.42], [4.03, 7.57, 1.9], [5.08, 1.06, 2.46], [5.34, 6.95, 5.73], [6.24, 9.24, 8.83], [10.79, 4.82, 9.0], [10.5, 7.54, 3.34], [7.69, 4.04, 4.54]], "O": [[0.7, 7.98, 1.45], [8.85, 9.63, 8.85], [5.63, 8.77, 0.86], [1.03, 3.8, 3.79], [1.67, 2.48, 1.5], [7.12, 2.0, 3.41], [11.24, 0.67, 6.04], [2.96, 9.2, 10.93], [9.54, 6.1, 7.04], [8.19, 5.44, 9.06], [10.17, 3.63, 1.56], [1.54, 8.67, 4.08], [3.48, 6.89, 4.04], [7.29, 7.5, 7.48], [7.02, 5.16, 6.54], [5.9, 8.02, 3.72], [3.73, 0.23, 6.32], [5.99, 5.02, 10.37], [6.54, 0.71, 0.86], [3.69, 10.11, 4.26], [1.52, 4.3, 10.22], [9.67, 0.15, 10.65], [7.37, 7.29, 10.74], [9.24, 1.43, 8.29], [9.97, 0.84, 3.67], [3.52, 3.49, 3.08], [5.81, 0.11, 4.71], [0.23, 8.27, 6.98], [10.41, 9.78, 4.69], [5.2, 5.69, 1.52], [6.02, 3.18, 0.98], [8.41, 7.87, 4.57], [8.42, 2.17, 5.81], [1.18, 1.32, 8.39], [8.25, 4.96, 0.39], [8.05, 2.22, 10.54], [5.5, 4.82, 4.34], [7.66, 10.11, 3.34], [2.66, 7.56, 6.34], [1.2, 0.03, 0.14], [1.16, 5.75, 7.43], [0.02, 6.64, 10.22], [1.97, 5.1, 1.57], [5.49, 2.15, 10.04], [11.25, 3.27, 6.89], [2.65, 9.95, 2.03], [5.26, 9.29, 6.37], [4.58, 7.8, 9.26], [7.96, 7.99, 1.98], [2.08, 2.3, 6.13], [2.94, 6.61, 10.97], [3.16, 4.7, 5.55], [1.99, 7.92, 8.86], [0.88, 6.33, 4.73], [8.96, 5.36, 3.1], [1.19, 11.26, 3.8], [5.13, 11.17, 8.8], [8.11, 11.06, 6.43], [6.7, 1.72, 7.71], [10.65, 2.52, 10.28], [4.1, 2.23, 7.91], [10.14, 6.42, 1.19], [3.75, 4.06, 11.27], [3.69, 0.45, 0.46], [7.77, 9.74, 11.16], [4.51, 2.52, 5.24], [10.18, 8.84, 11.13]], "Si": [[6.6, 2.0, 11.23], [8.14, 1.27, 7.11], [7.15, 8.44, 0.63], [1.43, 7.38, 7.46], [3.62, 1.82, 6.41], [9.38, 5.01, 1.57], [3.15, 7.91, 9.94], [0.69, 1.79, 6.97], [1.97, 3.72, 2.48], [8.0, 6.03, 7.48], [5.39, 1.43, 8.6], [4.72, 10.51, 5.49], [11.0, 11.26, 4.59], [5.25, 4.53, 0.46], [9.42, 1.59, 9.89], [2.23, 10.05, 3.58], [2.58, 10.56, 0.5], [2.16, 7.33, 4.8], [2.44, 5.08, 11.27], [9.2, 9.87, 10.39], [4.18, 3.97, 4.52], [7.45, 5.7, 10.49], [11.03, 7.49, 0.26], [7.41, 8.51, 3.47]], "Zr": [[7.9, 0.5, 4.38], [1.19, 4.48, 5.7]]}}, "density": {"method": "The volume that VASP's r²SCAN+rVV10 gave after the learned potential's quench.", "known_error": "It was 4% from the measured density (root mean square) in 45 oxide glasses and dense films.", "g_per_cm3": 3.83}, "thermal_conductivity": {"method": "Calculated by the harmonic theory of Allen and Feldman, in r²SCAN+rVV10 without spin, by our plane-wave PAW DFT code. That relaxed the cell's atoms again at its volume, to 0.003 eV/Å, and found its force constants by perturbation theory, at 500 eV and Γ. They were interpolated to 4×4×4 wavevectors, with the long-ranged forces of the Born charges. A mode's diffusivity sums its couplings to the others by the heat flux, and we gave that sum's delta function a Gaussian's standard deviation of 1.3 meV, which is four spacings of the lower half of the modes. The modes have Bose–Einstein statistics, and the structure is frozen at every temperature. Anharmonicity, the long free paths of sound waves, any electrons' heat and a film's interfaces are left out.", "known_error": "It usually reads low, and it failed its check on films. For about 55 bulk oxide glasses at room temperature, it gave a median 0.8 of the measured value, and 0.65 to 1.1 for eight in ten. About a quarter of those were measured as diffusivities, which we multiplied by our own heat capacities. For 19 oxide and nitride films the median was 0.8 too, but that range was 0.5 to 1.6, and it predicted the changes between one laboratory's films no better than assuming none. In–Zn and In–Ga–Zn oxides read 0.45 to 0.75, and no oxide of Hf or Zr could be checked. Other temperatures are nearly unchecked, and the cold values can be much lower still, as Si₃N₄'s was at 100 K.", "at_300_k_w_per_m_k": 0.665, "along_x_y_and_z_at_300_k_w_per_m_k": [0.604, 0.642, 0.75], "by_temperature_w_per_m_k": {"100 K": 0.362, "150 K": 0.481, "200 K": 0.563, "250 K": 0.621, "300 K": 0.665, "400 K": 0.726, "500 K": 0.764, "600 K": 0.789}}, "dielectric_response": {"method": "Perturbation theory in r²SCAN+rVV10 by our DFT code, on a shifted 2×2×2 mesh, with the ions' part from the harmonic modes at Γ. One soft mode can dominate that part in a cell.", "known_error": "These weren't themselves checked against measurements. In 356 oxide cells both constants were a median 2% above those of a method in VASP, whose static constant erred by about 25% against measured oxides. That one was 1.6 to 1.8 times too high for five of nine films with much La or Zr, and only 0.4 to 0.6 of the four highest measured constants, those of Nb₂O₅, SrTa₂O₆, LaLuO₃ and a bismuth borate.", "electronic_dielectric_constant": 2.93, "static_dielectric_constant": 11.4, "mean_born_charges_e": {"La": 3.97, "O": -1.92, "Si": 3.32, "Zr": 4.52}}, "run_times": ["r²SCAN+rVV10 relaxation, perturbation theory with a field and Allen–Feldman sums in our DFT code (103 atoms): 547 s on 16 vCPUs (AMD EPYC)."]}